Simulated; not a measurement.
{"formula": "YAcCo4B4", "space_group": "P4/mmm", "property": "electric field gradients and quadrupole couplings", "method": {"name": "r²SCAN", "program": "dft", "known_error": "In our tests on 74 crystals, 83 quadrupole couplings of various elements lay typically 10% from the measured ones, and within 25% four times in five, though small ones can be far off."}, "notes": ["The gradients are for atoms at rest. Vzz is the tensor's principal value of largest size. A coupling is the size of eQVzz/h, for the isotope's tabulated quadrupole moment Q (Stone, IAEA, INDC(NDS)-0833, 2021). A site's number counts its element's sites in the structure's order.", "We haven't compared a gradient at Ac with measurement, so the known error doesn't cover it.", "The values leave out spin–orbit coupling.", "The remaining notes are on the crystal's structure and ground state.", "r²SCAN puts the magnetic metals Cr, Fe and Co too low in energy beside many of their compounds, so one that has been made can seem unstable, most of all where that element is among its competing phases."], "caution": "Some of these results are doubtful; see the notes after them.", "structure": {"cell": {"a": 3.572, "c": 10.08}, "sites": [["Y", "1a", 0, 0, 0], ["Ac", "1d", 0.5, 0.5, 0.5], ["Co", "4i", 0, 0.5, 0.2302], ["B", "2g", 0, 0, 0.3135], ["B", "2h", 0.5, 0.5, 0.1439]], "relaxed_in": "r²SCAN", "starting_structure": "a guess, made by putting other elements into another crystal's structure, and relaxing or resizing it with learned potentials"}, "values": {"sites": {"Y": {"Vzz_1e21_V_per_m2": -9.87, "asymmetry": 0.0}, "Ac": {"Vzz_1e21_V_per_m2": -65.6, "asymmetry": 0.0}, "Co": {"Vzz_1e21_V_per_m2": 1.39, "asymmetry": 0.09, "isotope": "59Co", "quadrupole_coupling_size_MHz": 14.2, "highest_NQR_line_MHz": 3.03}, "B1": {"Vzz_1e21_V_per_m2": 0.85, "asymmetry": 0.0, "Vzz_axis": "along c", "isotope": "11B", "quadrupole_coupling_size_MHz": 0.833, "highest_NQR_line_MHz": 0.416}, "B2": {"Vzz_1e21_V_per_m2": 1.0, "asymmetry": 0.0, "Vzz_axis": "along c", "isotope": "11B", "quadrupole_coupling_size_MHz": 0.984, "highest_NQR_line_MHz": 0.492}}}, "ground_state": {"method": "r²SCAN", "program": "dft", "energy_above_hull_meV_per_atom": 3, "magnetic_order": "none"}, "notes_on_the_results": {"notes": ["By Löwdin's projections, B1's p orbital along the axis of Vzz holds 0.82 electrons, and the two across it 0.89 each on average; B2's p orbital along the axis of Vzz holds 0.83 electrons, and the two across it 0.93 each on average. These counts move charge from anions to cations, so they compare only between sites with like neighbours, and to about 0.03 electron. In our tests an imbalance of under 0.2 electron followed the gradient poorly.", "At Y, Ac and Co, a coarser mesh of k-points may change the gradient by up to a quarter, or by 0.04 × 10²¹ V/m² where it is small."]}, "run_times": {"this_property": ["r²SCAN single point with electric field gradients, 2 runs (10 atoms): 10 s (1,568 k-points) and 25 s (3,072 k-points) on 16 vCPUs (Intel Xeon).", "r²SCAN single point (10 atoms, 726 k-points): 17 s on 4 vCPUs (AMD EPYC).", "Together these used 10 vCPU-minutes."]}}